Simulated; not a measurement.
{"formula": "Al2(HPO3)3", "space_group": "P6_3/m", "property": "orbital make-up of the electronic states", "method": {"name": "r²SCAN, with Löwdin's projections of the states", "program": "our DFT code", "known_error": "In our tests on 61 crystals, our DFT code and VASP agreed within 0.05 eV on a centre and 1 point on a share nine times in ten, but another choice of orbitals often changes a share by 10 to 60% of itself, and typically moves a centre by 0.1 eV, or by 0.3 for an early metal's d and 0.7 for a metal's p."}, "notes": ["Our DFT code projects the states on free atoms' orbitals, made orthogonal by Löwdin's method, and our own script averages over energy, so counts and shares are approximate.", "A shell's centre is the mean energy of the middle 80% of its filled states, over all its element's atoms, and its marks are the means around their 10% and 90% points. Its count includes its share of the bonds, so a formally empty shell has one too.", "What a shell has below the lowest energy that is counted, as in the 2s bands of N, O and F, is left out, so its count can be short.", "Energies are from the valence-band top, and states are counted down to −12 eV. A shell may have gaps between its marks, so its centre is a mean and needn't be a level. Weight in a distant band can pull a mark far out, and the centre too.", "The shares of the highest filled and the lowest empty state are means over any states that are degenerate with them. Those within 0.3 eV can differ, since a flatter band nearby can outweigh that state.", "The remaining notes are on the crystal's structure and ground state.", "The gap in r²SCAN is typically 20 to 30% too narrow, by our tests."], "caution": "Some of these results are doubtful; see the notes after them.", "values": {"filled_shells": {"Al 3p": {"electrons_per_atom": 0.7, "centre_eV": -4.81, "lower_mark_eV": -8.2, "upper_mark_eV": -1.9}, "H 1s": {"electrons_per_atom": 1.0, "centre_eV": -3.49, "lower_mark_eV": -8.2, "upper_mark_eV": -0.6}, "P 3p": {"electrons_per_atom": 1.5, "centre_eV": -5.06, "lower_mark_eV": -7.0, "upper_mark_eV": -2.8}, "O 2p": {"electrons_per_atom": 5.1, "centre_eV": -2.59, "lower_mark_eV": -6.6, "upper_mark_eV": -0.4}}, "shares_within_0.3_eV_of_the_valence_band_top_percent": {"O 2p": 96, "H 1s": 1, "P 3p": 1, "the rest": 2}, "shares_within_0.3_eV_of_the_conduction_band_bottom_percent": {"H 1s": 26, "P 3p": 18, "O 2p": 7, "Al 3p": 2, "the rest": 48}, "shares_of_the_highest_filled_state_percent": {"O 2p": 98, "the rest": 1}, "shares_of_the_lowest_empty_state_percent": {"H 1s": 31, "O 2p": 6, "P 3p": 4, "the rest": 60}}, "structure": {"cell": {"a": 7.879, "c": 7.105}, "sites": [["Al", "4f", "1/3", "2/3", 0.0555], ["H", "6h", 0.0151, 0.1764, 0.25], ["P", "6h", 0.3612, 0.0495, 0.25], ["O", "6h", 0.1368, 0.5175, 0.25], ["O", "12i", 0.1654, 0.7216, 0.571]], "relaxed_in": "r²SCAN", "starting_structure": "a calculated one from the Open Quantum Materials Database"}, "ground_state": {"method": "r²SCAN", "program": "our DFT code", "energy_above_hull_meV_per_atom": 0, "magnetic_order": "none"}, "notes_on_the_results": {"notes": ["The rest of the states lies in shells that aren't named, such as most elements' outer s, or in no orbital, as between the atoms. At the conduction-band bottom it is so large that the named shells are a poor description."]}, "run_times": {"this_property": ["Our DFT code, r²SCAN single point with density of states (34 atoms, 4×4×4 k-mesh, 8×8×8 k-mesh for the density of states): 33 s on 16 vCPUs (Intel Xeon)."]}}